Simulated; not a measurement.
{"step": "cyclo[CCHCHCHCH]* → CHCHCHCCH*", "face": "NiAl(100)", "about": "Part of a network of reactions for the thermal atomic layer deposition of NiAl on itself. The slab was cut from the crystal at rev-vdW-DF2's lattice (a = 2.881 Å), and is 8.6 Å thick, with its lowest 57% of atoms held and Al outermost. In rev-vdW-DF2 its surface energy is 26% above that of the lowest face that was tried, (110), at chemical potentials midway between those of the film's equilibria with its two neighbouring solids. In rev-vdW-DF2's tests of this slab with Cl, CO and an adatom, a finer k-mesh than the energies' moved an energy of adsorption by up to 0.02 eV (1.4%), a wider cell (where the site was the same) by 0.007 eV (0.4%), and more held layers by 0.03 eV (1.9%), where the percentages are of those energies' mean size.", "method": "Plane-wave PAW DFT in our DFT code. rev-vdW-DF2 made the structures and vibrations, from starts that learned potentials proposed, and r²SCAN+rVV10, optB88-vdW and RPBE are single points on those structures. optB88-vdW is close kin to rev-vdW-DF2, so their agreement shows little, and RPBE has no dispersion, so it binds large fragments too weakly. A star marks what is adsorbed. Each fragment is alone in its cell on a clean face, where a film that grows is crowded and rough. Energies are electronic, with no zero-point energy unless they say so. The slab is Al48Ni36, with its lowest 48 atoms held, in a cell of 1.00 nm² by 25 Å, with a dipole correction. Its k-mesh is 2×2 shifted for structures and 3×3 shifted for energies, which are extrapolated from a Gaussian smearing of 0.2 eV. Each energy had a search for lower electronic states. rev-vdW-DF2's also tested for a magnet, and the other methods have spin only where it found one. Wavenumbers are with the slab held still, so by the reduced mass the stretch of a bond to one of its atoms is too low, by up to about half where that atom is much the lighter. Reactants and products are each at their lowest found, and apart, from runs that aren't among those timed here. Atoms count as bonded within 1.22 times the sum of their covalent radii plus 0.1 Å, and hollows of different stacking aren't told apart.", "search": "The learned potential PET-MAD began 18 scans and 40 guesses with the bonds half made, and refined the lowest, which it also tried at 24 other places. Another learned potential climbed from 32 copies of the lowest tops. DFT tried 1 of the lowest paths, and a lower one may exist. Moves between sites and conformers are taken to be faster than the step. One calculator jumped between all these structures, which is the likely cause of any warning on its trajectory's energy.", "known_errors": ["Against 15 barriers of small molecules on Ru, Rh, Ir and NiAl, derived from measurements (three are those of functionals that match molecular beams, one of them RPBE), the mean absolute error was 0.41 eV (46% of the mean size) in rev-vdW-DF2, 0.50 (55%) in r²SCAN+rVV10, 0.35 (39%) in optB88-vdW and 0.16 (18%) in RPBE. On average rev-vdW-DF2 put the 7 from the gas 0.56 eV (77%) too low, the 5 splittings on the surface 0.29 eV (31%) too low and the 3 recombinations 0.28 eV (22%) too high. In rev-vdW-DF2, 29 differences between them of over 0.2 eV (0.87 on average) were 58% off, and 86% had the right sign. So rev-vdW-DF2 missed our pass mark (0.2 eV and 25%, with differences under 50% off and 85% right in sign). RPBE met it. Trends between faces are barely tested. No measured case had a halogen, a precursor or a large ligand, or was on Mo or a silicide.", "A random 162 steps were searched again on PET-MAD alone, about three times as hard and from another seed. In rev-vdW-DF2 its top was over 0.1 eV lower (about 14% of a typical barrier) in 24, and that much higher in 11. Only 10 of the lower ones were converged saddles that lead to the products, and those were at most 0.5 eV lower.", "As a test of the program alone, VASP made r²SCAN+rVV10 single points on the same structures for 1099 steps of smaller fragments without spin. Its barriers differed from our DFT code's by a mean 0.004 eV (0.6% of their mean size), and by at most 0.03."], "outcome": "The top is a saddle that was converged on DFT's forces, with a negative curvature along its mode. DFT relaxations from its two sides gave the structures before and after it. Those could stop at 0.05 eV/Å, so either may be a shelf and no true minimum.", "top_above_the_reactants_eV": {"rev-vdW-DF2": 1.48, "r²SCAN+rVV10": 1.61, "optB88-vdW": 1.41, "RPBE": 1.52, "range": "0.20 eV, 13% of their mean size (0.20 eV without RPBE)"}, "reaction_energy_eV": {"rev-vdW-DF2": -0.19, "r²SCAN+rVV10": -0.09, "optB88-vdW": -0.33, "RPBE": -0.27, "range": "0.24 eV, 109% of their mean size (0.24 eV without RPBE)", "signs": "agree"}, "rates": {"about": "By transition-state theory, at kT/h over the highest in free energy of the top and the two sides, with no tunnelling, diffusion or count of equivalent paths. Where two fragments meet, a constant is per site, and is to be multiplied by both coverages. The adsorbate's atoms vibrate harmonically on a rigid slab, with imaginary modes and those under 50 cm⁻¹ raised to that, which understates the entropy of what is loosely bound.", "°C": [200, 300, 400], "forward": {"rev-vdW-DF2_zero_point_change_to_the_top_eV": -0.11, "rev-vdW-DF2_prefactor_over_the_top_at_300_°C_per_s": "5.8e+12", "log10_rate_constant_per_s": {"rev-vdW-DF2": [-2.0, 0.7, 2.5], "r²SCAN+rVV10": [-3.3, -0.4, 1.6], "optB88-vdW": [-1.2, 1.3, 3.1], "RPBE": [-2.4, 0.3, 2.2], "range": [2.1, 1.7, 1.5], "range_without_RPBE": [2.1, 1.7, 1.5]}}, "backward": {"rev-vdW-DF2_zero_point_change_to_the_top_eV": -0.03, "rev-vdW-DF2_prefactor_over_the_top_at_300_°C_per_s": "7.5e+12", "log10_rate_constant_per_s": {"rev-vdW-DF2": [-4.6, -1.5, 0.6], "r²SCAN+rVV10": [-4.8, -1.7, 0.5], "optB88-vdW": [-5.3, -2.1, 0.1], "RPBE": [-5.9, -2.6, -0.3], "range": [1.3, 1.1, 0.9], "range_without_RPBE": [0.7, 0.6, 0.5]}}}, "in_rev-vdW-DF2": {"apart": {"cyclo[CCHCHCHCH]*": "C to 1 Al (×3)", "CHCHCHCCH*": "C to 2 Al (×3)"}, "along_the_path": {"before": {"eV_against_the_top_on_the_structures_mesh": -1.49, "parting_C2–C4_Å": 1.45, "bonded": "C to 1 Al (×3)"}, "top": {"eV_against_the_top_on_the_structures_mesh": 0.0, "parting_C2–C4_Å": 2.27, "bonded": "C to 2 Al; C to 1 Al (×3)"}, "after": {"eV_against_the_top_on_the_structures_mesh": -0.65, "parting_C2–C4_Å": 3.04, "bonded": "C to 2 Al (×3); C to 1 Al"}}, "at_the_top": {"bonds_to_the_slab_Å": {"C1–Al(s)": [2.02, 2.42], "C2–Al(s)": [2.0], "C4–Al(s)": [2.03], "C8–Al(s)": [2.28]}, "own_bonds_Å": {"C1–C2": 1.44, "C2–H3": 1.1, "C4–H5": 1.1, "C4–C6": 1.38, "C6–H7": 1.1, "C1–C8": 1.44, "C6–C8": 1.44, "C8–H9": 1.09}, "bader_charge_e": -2.25, "bader_charges_e": {"C1": -0.74, "C2": -0.71, "H3": 0.06, "C4": -0.62, "H5": 0.03, "C6": -0.03, "H7": 0.04, "C8": -0.33, "H9": 0.04}, "work_function_eV": {"clean": 4.22, "with_it": 3.84}, "largest_move_of_a_slab_atom_Å": 0.15, "wavenumbers_cm-1": "488i 128 148 208 223 285 375 447 492 611 668 688 747 792 856 973 992 1038 1063 1186 1223 1305 1396 2956 3001 3038 3062", "structure_Å": "C1 0.00 0.00 1.52; C2 1.02 -1.01 1.65; H3 1.29 -1.28 2.68; C4 2.60 0.57 2.08; H5 3.54 0.45 2.63; C6 1.62 1.39 2.62; H7 1.87 2.15 3.37; C8 0.26 1.25 2.18; H9 -0.53 1.91 2.53; Al(s) -1.26 -0.48 0.02; Al(s) 0.30 1.84 -0.02; Al(s) 1.19 -2.15 0.02; Al(s) 2.74 0.20 0.09"}}, "run_times": ["a search for a fragment's poses with the learned potential PET-MAD (93 atoms): 343 s on 16 vCPUs (Intel Xeon).", "a search for a step's saddles with the learned potential PET-MAD (93 atoms): 784 s on 16 vCPUs (Intel Xeon).", "rev-vdW-DF2 search for a saddle and its ends in our DFT code, with the learned potential PET-MAD choosing the steps (93 atoms): 687 s on 16 vCPUs (Intel Xeon).", "rev-vdW-DF2 relaxation of a slab in our DFT code (84 atoms): 53 s on 16 vCPUs (Intel Xeon).", "rev-vdW-DF2 single point on a slab in our DFT code, with a search for lower electronic states, 3 runs (84 to 93 atoms): 25 to 516 s each on 16 vCPUs (AMD EPYC, Intel Xeon).", "r²SCAN+rVV10 single point on a slab in our DFT code, with a search for lower electronic states, 2 runs (84 to 93 atoms): 214 to 238 s each on 16 vCPUs (Intel Xeon).", "optB88-vdW single point on a slab in our DFT code, with a search for lower electronic states, 2 runs (84 to 93 atoms): 37 to 120 s each on 16 vCPUs (AMD EPYC, Intel Xeon).", "RPBE single point on a slab in our DFT code, with a search for lower electronic states, 2 runs (84 to 93 atoms): 31 to 58 s each on 16 vCPUs (AMD EPYC, Intel Xeon).", "searches for saddles and their ends with a learned potential, and not DFT (93 atoms): 19 s on one shared H100.", "rev-vdW-DF2 force constants of an adsorbate by finite differences in our DFT code, 2 runs (93 atoms): 395 s each on 16 vCPUs (AMD EPYC, Intel Xeon)."]}